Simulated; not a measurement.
{"formula": "TbTaO4", "space_group": "C2/c", "property": "point defect", "of": {"defect": "Pr on Tb's site"}, "method": {"name": "r²SCAN supercell at one k-point, searched from several starting structures in PBEsol, corrected for its size, and set against HSE06's band edges, with the 4f electrons of Pr held in the core, as many as Pr³⁺ has", "program": "VASP 6.6.1, with our DFT code for the band edges and the permittivity, and pydefect 0.10.1 for the correction", "known_error": "This sort of defect wasn't checked systematically, but donors' levels deeper than 0.1 eV were 0.4 eV from measured ones on average, and anion vacancies' 0.6 eV; any level at which the 4f shell of Pr gains or loses an electron is missing, and so is any charge that needs one; formation energies were 0.5 eV off for Schottky and Frenkel pairs, nearly all in halides, and a like calculation of neutral oxygen vacancies was 0.8 eV off."}, "notes": ["Charges from +2 to −2 were calculated, in a supercell of 60 atoms whose images lie 9.9 Å apart. There, at one mean-value k-point, away from Γ, VASP relaxed 17 defect structures with PBEsol, and then, with r²SCAN, the best at each charge that the defect held. A relaxation stops, often at its first step in the second functional, once it is predicted to gain under 4 meV more in the first or 8 meV in the second, and that gain is counted. One that runs out of steps may have up to 50 meV left. The size correction (after Kumagai and Oba) uses a static permittivity of 13 to 30 by axis.", "O₂ is taken as no richer than at 1000 K and 1 bar, and all else is at 0 K.", "An electron that might trap itself beside it wasn't sought. Only the nearest neighbours are listed, so longer bonds may be left out. In such a compound of Ta, HSE06's gap may be too wide as well as too narrow, and the levels' depths err with it. The edges' error also passes into the formation energies of charged states, and of those with a shallow or localised carrier.", "The remaining notes are on the crystal's structure and ground state.", "Tb is calculated as trivalent, with its 4f electrons held in the core, so their moment and levels are left out. Its PAW file is pslibrary's, regenerated with an added f projector that was set by agreement with VASP.", "Tb's filled 4f level can really lie above the anions' bands, and narrow the gap greatly.", "The gap in r²SCAN is usually too narrow, unless a real 4f level lies inside it.", "The ground state's values with spin–orbit coupling are our DFT code's without it, plus the changes that VASP finds in r²SCAN, since our DFT code can't add it with our PAW files that hold 4f electrons in the core."], "caution": "Some of these results are doubtful; see the notes after them.", "structure": {"cell": {"a": 7.01, "b": 10.995, "c": 5.07, "beta": 130.61}, "sites": [["Tb", "4e", 0, 0.1313, 0.25], ["Ta", "4e", 0, 0.6017, 0.25], ["O", "8f", 0.1564, 0.2905, 0.6602], ["O", "8f", 0.2421, 0.4686, 0.21]], "relaxed_in": "r²SCAN", "starting_structure": "a calculated one from the Materials Project"}, "values": {"host_band_gap_eV": 5.71, "stable_charges": [0], "transition_levels": [], "formation_energy_with_fermi_level_at_valence_band_top_eV": {"0": 0.13}, "formation_energy_with_fermi_level_in_mid_gap_eV": 0.13, "growth_for_these_energies": {"favours_the_defect": "most", "chemical_potentials_from_elements_at_0_K_eV": {"Pr": -8.22, "Tb": -8.82}, "in_equilibrium_with": ["solid PrTaO₄ (structure by analogy)"]}}, "ground_state": {"method": "r²SCAN", "program": "our DFT code", "energy_above_hull_meV_per_atom": 0, "magnetic_order_without_4f_moments": "none"}, "notes_on_the_results": {"notes": ["Aligned by the mean electrostatic potential, HSE06's valence-band top lies 0.71 eV below r²SCAN's, and its conduction-band bottom 0.35 eV above r²SCAN's, whose gap is 4.64 eV with the supercell's settings. These values leave out spin–orbit coupling, which narrows the ground state's gap by 0.04 eV. The 4f electrons of Tb are held in the core, so any band edge, level or trapping that they would bring is left out. Unless it is said below, a deep level stays put while those edges move, so its depth changes by that edge's shift.", "At a charge of 0, it has 8 O at 2.38 to 2.50 Å, where Tb had 8 O at 2.31 to 2.46 Å. At a charge of +1 the defect has the localised hole. 61% of its orbital is on one O, with 12% on another O nearby. The first O's bond to Ta, of 1.86 Å, lengthens by 0.13 Å, its bond to Tb, of 2.36 Å, lengthens by 0.08 Å, and its bond to Pr, of 2.38 Å, lengthens by 0.08 Å.", "The competing phases have Pr and Tb only as trivalent, so a real phase with another valence could raise the defect's least cost.", "The following capture's numbers are only for information, and aren't settled, since the energy of one of its two charges isn't. At a charge of +1 the defect can capture an electron from the conduction-band bottom, which frees 5.25 eV. The atoms then move, by 2.7 amu^½ Å in mass-weighted distance, and give 1.00 eV to phonons, so the emission peaks at 4.25 eV. Of that relaxation, 0.33 eV is the correction for the cell's size, mostly for the ions' polarisation beyond it. The motion and its forces are only those within the cell. By the forces that set off that motion, the phonons' mean energy is 52 meV, and so the Huang–Rhys factor is 19. That makes the band 0.54 eV wide at half its height in the cold, and 0.61 eV at 300 K. The two states' parabolas cross 4.5 eV up, which is the classical barrier to capture without light. Any error in HSE06's gap passes into these energies.", "The 4f electrons of Pr are held in the core, so any band edge, level or trapping that they would bring is left out. A real Tb ion may take a hole itself, and turn tetravalent, so a state or level that has holes on other atoms may not be real.", "A hole traps itself beside it by 0.46 eV, and in the perfect crystal by 0.45 eV, so the defect hardly binds it, and the energy and levels at a charge of +1 aren't counted.", "These numbers aren't settled, and are only for information. With the Fermi level at the valence-band top, the formation energy came out at 1.01 eV at a charge of +2 and −0.33 eV at +1. A localised carrier's energy is from an orbital of the distorted cell without it, and moves with its band edge from r²SCAN to HSE06. Counted from the valence-band top, the runs put the level (+1/0) at 0.46 eV.", "Another form of this crystal is 4 meV per atom lower, so this one may be unstable to a distortion that this supercell can't hold."]}, "run_times": {"this_property": ["Our DFT code, r²SCAN single point (12 atoms, 75 k-points): 6 s on 4 vCPUs (AMD EPYC).", "Our DFT code, HSE06 single point with band energies (12 atoms, 45 k-points, bands at 5 k-points): 50 s on 16 vCPUs (AMD EPYC).", "Our DFT code, r²SCAN single point with band energies (12 atoms, 128 k-points, bands at 4 k-points): 6 s on 4 vCPUs (AMD EPYC).", "Our DFT code, r²SCAN DFPT Γ-point phonons, permittivity and Born charges with their ground state (12 atoms, 75 k-points, 144-point k-mesh for the field's response in a reduced basis, 672-point k-mesh for the sum of the electric susceptibility): 3.7 min on 16 vCPUs (AMD EPYC).", "pydefect, finite-size charge corrections, 20 runs: 1 to 2 s each on 4 vCPUs (Intel Xeon), summing to 38 s.", "Its runs, timed or not, include those on the perfect crystal, and any on an element, but not those behind its hull of competing phases."]}}